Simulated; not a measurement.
{"formula": "CsHS2O7", "space_group": "P-1", "property": "electronic permittivity and Born charges", "method": {"name": "HSE06 perturbation theory, with the ions held, on the structure from r²SCAN", "program": "dft", "known_error": "In our tests of HSE06 on 19 crystals without moments, the electronic permittivity was typically 2% from the measured one, and at worst 35% too low, but no tested crystal was molecular or hydrogen-bonded."}, "notes": ["The indices and the reflectance, at normal incidence, hold well below the gap and above the vibrations, and the polarisability is by Clausius and Mossotti's relation. A single permittivity is a mean over directions, and the single index and the reflectance follow from the mean electronic permittivity. The principal indices are listed lowest first, and the birefringence is their spread.", "Tensors have x along a and y in the plane of a and b, and a Born tensor is that of the atom at its site's listed position, with a row for each direction of the field. An element's sites are numbered in the structure's order.", "The structure's stability wasn't tested in HSE06.", "The remaining notes are on the crystal's structure and ground state.", "The gap in r²SCAN is typically 20 to 30% too narrow, by our tests."], "structure": {"cell": {"a": 5.422, "b": 7.992, "c": 8.808, "alpha": 93.66, "beta": 103.41, "gamma": 106.1}, "sites": [["Cs", "2i", 0.202, 0.3117, 0.1364], ["H", "2i", 0.1856, 0.8902, 0.3453], ["S", "2i", 0.1506, 0.3056, 0.6175], ["S", "2i", 0.482, 0.1383, 0.8208], ["O", "2i", 0.1001, 0.8534, 0.4339], ["O", "2i", 0.157, 0.4047, 0.7606], ["O", "2i", 0.1847, 0.3893, 0.4831], ["O", "2i", 0.2399, 0.0318, 0.849], ["O", "2i", 0.3524, 0.9589, 0.2282], ["O", "2i", 0.3731, 0.7085, 0.0641], ["O", "2i", 0.3903, 0.2202, 0.6521]], "relaxed_in": "r²SCAN", "starting_structure": "a calculated one from the Materials Project"}, "values": {"electronic_permittivity": 2.18, "refractive_index": 1.48, "principal_refractive_indices": [1.449, 1.49, 1.492], "birefringence": 0.042, "reflectance_below_the_gap": 0.037, "electronic_polarisability_Å3_per_formula_unit": 11.9, "electronic_permittivity_tensor": [[2.22, 0, 0], [0, 2.14, -0.06], [0, -0.06, 2.19]], "born_charges_e": [{"site": "Cs", "mean": 1.36, "tensor": [[1.32, 0.03, -0.07], [0.06, 1.4, -0.04], [-0.09, 0.03, 1.37]]}, {"site": "H", "mean": 0.84, "tensor": [[1.28, 0.51, -0.89], [0.3, 0.49, -0.32], [-0.43, -0.25, 0.74]]}, {"site": "S1", "mean": 3.31, "tensor": [[3.53, 0.15, 0.16], [-0.35, 3.19, -0.03], [0.55, -0.55, 3.22]]}, {"site": "S2", "mean": 3.33, "tensor": [[3.61, -0.53, 0.53], [0.03, 3.05, -0.26], [-0.11, -0.02, 3.32]]}, {"site": "O1", "mean": -1.22, "tensor": [[-1.55, -0.9, 0.26], [-0.52, -1.23, 0.03], [0.04, 0, -0.87]]}, {"site": "O2", "mean": -1.13, "tensor": [[-1.01, 0.09, 0.24], [0.19, -1.02, -0.38], [0.12, -0.15, -1.36]]}, {"site": "O3", "mean": -1.14, "tensor": [[-0.83, -0.03, 0.08], [-0.03, -1.03, 0.48], [0.11, 0.52, -1.56]]}, {"site": "O4", "mean": -1.19, "tensor": [[-1.42, -0.32, 0.02], [-0.52, -1.24, 0.16], [0.26, 0.19, -0.92]]}, {"site": "O5", "mean": -1.41, "tensor": [[-2.11, 0.39, 0.6], [0.3, -1.08, 0.03], [0.38, 0.02, -1.03]]}, {"site": "O6", "mean": -1.22, "tensor": [[-1.05, -0.12, -0.21], [-0.11, -1.28, -0.28], [-0.12, -0.5, -1.32]]}, {"site": "O7", "mean": -1.54, "tensor": [[-1.78, 0.74, -0.73], [0.65, -1.26, 0.62], [-0.72, 0.71, -1.59]]}]}, "ground_state": {"method": "r²SCAN", "program": "dft", "energy_above_hull_meV_per_atom": 0, "magnetic_order": "none"}, "run_times": {"this_property": ["HSE06 single point (22 atoms, 12 k-points): 16 s on 16 vCPUs (AMD EPYC).", "HSE06 DFPT permittivity and Born charges with their ground state (22 atoms, 12 k-points, further k-points of its own for the field's response): 91 s on 16 vCPUs (AMD EPYC).", "Together these used 29 vCPU-minutes."]}}